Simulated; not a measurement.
{"formula": "Sr2CrO3Cl", "space_group": "P4/nmm", "property": "relaxed structure and formation energy", "method": {"name": "r²SCAN+U (U = 1 eV on Cr)", "program": "dft", "known_error": "On oxides and halides with a U in our tests, it missed measured formation enthalpies by 0.03 eV per atom and volumes by 1% on average. Its competing phases and elements may have used any of our builds. Put on one zero, their energies agreed within 0.13 meV per atom in nine of ten, but about one magnetic run in fifty ended in another state."}, "notes": ["A learned potential took the relaxation's first steps, and DFT finished it. No distortion of lower symmetry was looked for, except any that an order of spins or orbitals brings, so the crystal may be unstable against one.", "The hull is built from a list of measured and predicted phases of these elements, in the same method. Most of those were relaxed by a learned potential and then loosely by DFT, which in a few left the potential's cell as it was.", "The energies of the metals with a U, and of O₂, F₂ and Cl₂, each have a shift that is fitted to measured formation enthalpies.", "A label such as Sr1 counts that element's sites, in the structure's order.", "The formation energy is relative to fcc Sr (ferromagnetic in r²SCAN, unlike the real metal; the moments lower that metal by about 8 meV per Sr atom), Cr's fitted energy, O₂'s fitted energy and Cl₂'s fitted energy.", "Our list of phases has no other structure of this formula, so none was compared.", "Its gap is called direct or indirect in the zone of the magnetic cell, which is twice as large as the crystal's primitive cell and folds its bands.", "In our tests on oxides, the gap in r²SCAN with a U missed measured ones by 0.5 eV on average, and was about as often too wide as too narrow.", "r²SCAN+U can choose the wrong magnetic order, or give one to a crystal that really has none."], "caution": "Some of these results are doubtful; see the notes after them.", "values": {"formation_energy_eV_per_atom": -2.84, "energy_above_hull_meV_per_atom": 0, "band_gap_eV": 2.53, "gap_is_direct": false, "least_direct_gap_eV": 2.59, "density_g_per_cm3": 4.72, "volume_Å3_per_atom": 15.61, "magnetic_order": "antiferromagnetic", "kind_of_order_is_decided_in_this_method": true, "net_moment_μB_per_formula_unit": 0.0, "dimensions_of_bonding": 3, "is_polar": false, "nearest_neighbours_Å": {"Cr–O": 1.88, "Sr–O": 2.44, "Cr–Cl": 2.95}, "neighbours": {"Sr1": "9 O (1 at 2.44, 4 at 2.72 and 4 at 2.79 Å)", "Sr2": "4 O at 2.53 Å, 5 Cl (4 at 3.00 and 1 at 3.36 Å) and 4 Cr at 3.33 Å", "Cr": "5 O (1 at 1.88 and 4 at 1.98 Å) and 1 Cl at 2.95 Å [CrO₅Cl octahedron, uneven bonds, angles 83 to 97°]", "O1": "1 Cr at 1.88 Å and 5 Sr (1 at 2.44 and 4 at 2.79 Å)", "O2": "2 Cr at 1.98 Å (166° apart) and 4 Sr (2 at 2.53 and 2 at 2.72 Å)", "Cl": "1 Cr at 2.95 Å and 5 Sr (4 at 3.00 and 1 at 3.36 Å)"}, "shortest_distances_of_other_pairs_Å": {"Sr–Cr": 3.23, "Sr–Sr": 3.47, "Cr–Cr": 3.94}, "lowest_mixture_of_other_formulas": [{"formula": "SrCr2O4", "space_group": "Pmmn", "share_of_atoms": 0.5, "formation_energy_eV_per_atom": -2.66, "structure_is_from": "the Materials Project"}, {"formula": "Sr4OCl6", "space_group": "P6_3mc", "share_of_atoms": 0.262, "formation_energy_eV_per_atom": -2.928, "structure_is_from": "the Materials Project"}, {"formula": "SrO", "space_group": "Fm-3m", "share_of_atoms": 0.238, "formation_energy_eV_per_atom": -3.05, "structure_is_from": "the Materials Project"}], "energy_above_that_mixture_meV_per_atom": -17}, "structure": {"origin_choice": 2, "cell": {"a": 3.937, "c": 14.099}, "sites": [["Sr", "2c", 0.25, 0.25, 0.0952], ["Sr", "2c", 0.25, 0.25, 0.3411], ["Cr", "2c", 0.25, 0.25, 0.7888], ["O", "2c", 0.25, 0.25, 0.9223], ["O", "4f", 0.75, 0.25, 0.2283], ["Cl", "2c", 0.25, 0.25, 0.5797]], "relaxed_in": "r²SCAN+U (U = 1 eV on Cr)", "before_relaxation": {"source": "a calculated one, made by putting other elements into a structure from the Materials Project or the Crystallography Open Database and relaxing it with the learned potential PET-OMat", "space_group": "P4/nmm", "origin_choice": 2, "cell": {"a": 3.977, "c": 14.432}, "sites": [["Sr", "2c", 0.25, 0.25, 0.0938], ["Sr", "2c", 0.25, 0.25, 0.3398], ["Cr", "2c", 0.25, 0.25, 0.791], ["O", "2c", 0.25, 0.25, 0.9242], ["O", "4f", 0.75, 0.25, 0.2284], ["Cl", "2c", 0.25, 0.25, 0.5819]]}}, "notes_on_the_results": {"notes": ["Through its 9 O, Sr1 shares faces with 5 Sr and 4 Cr, edges with 4 Sr, and corners with 8 Sr and 1 Cr. Through its 4 O and 5 Cl, Sr2 shares faces with 5 Sr and 4 Cr, edges with 4 Sr, and corners with 8 Sr and 1 Cr. Through its 5 O and 1 Cl, Cr shares faces with 8 Sr, and corners with 2 Sr and 4 Cr (Cr–O–Cr 166°).", "The relaxed crystal is itself among the listed phases, one from OQMD.", "In rougher runs, whose k-points may differ, another magnetic order lies only 1.7 meV per Cr above the one that is given, and has a gap in r²SCAN+U that is about 0.4 eV narrower.", "Occupations of the d shells' natural orbitals, out of 1 for each spin, with U = 1 eV on Cr: Cr, majority 0.98 × 3, 0.30 × 2 and minority 0.24, 0.23, 0.13 × 2, 0.12."]}, "run_times": {"relaxation_and_ground_state": ["The learned potential PET-OMat, first guess at the structure, which DFT may not use (14 atoms): 9 s on 4 vCPUs (Intel Xeon).", "r²SCAN+U single point, 11 runs: from 5 s (14 atoms, 50 k-points, light settings) to 36 s (14 atoms, 196 k-points, spin-polarised) on 4 vCPUs, summing to 4.2 min.", "r²SCAN+U single point, 2 runs (28 atoms, spin-polarised): 14 s (100 k-points) and 15 s (32 k-points, light settings) on 16 vCPUs.", "r²SCAN+U relaxation, 2 runs (spin-polarised, 6 steps): 12 s (14 atoms, 50 k-points) and 14 s (28 atoms, 32 k-points) on 16 vCPUs.", "r²SCAN+U single point with band energies, 2 runs (28 atoms, 100 k-points, spin-polarised): 15 s (bands at 16 k-points) and 27 s (bands at 61 k-points) on 16 vCPUs (AMD EPYC).", "Together these used 43 vCPU-minutes."]}}